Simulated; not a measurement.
{"conductor": "Ru (hcp)", "grain_boundary": "asymmetric 70° boundary (10 -6 -4 1)/(8 -6 -2 -9)", "guest": "C", "series": ["One C atom in each repeat of the asymmetric 70° boundary (10 -6 -4 1)/(8 -6 -2 -9) of Ru (hcp)"], "method_of_the_energies": "Plane-wave PAW DFT in our DFT code, at 0 K, without vibrations or spin–orbit coupling. The periodic cell has 238 atoms, and two boundaries about 16 Å apart, which an inversion makes alike. r²SCAN relaxed its atoms (to 0.015 eV/Å, on a coarser mesh, and without the program's test for saddles) and its third vector. The energies are single points on a mesh of 20 k-points in the whole zone, in a single layer along the normal, with a Gaussian smearing of 0.15 eV extrapolated to none, and with the search for lower electronic states on. Those in PBEsol and RPBE are on r²SCAN's structures, scaled evenly to each method's own bulk volume. The plane waves fade out smoothly around 540 eV in r²SCAN, 510 eV in PBEsol and 510 eV in RPBE. The segregation energy is the cost of moving the guest to the boundary from the perfect crystal, so a negative one favours the boundary. In the perfect crystal the guest has the lowest of 3 forms that r²SCAN relaxed, in holes that a learned potential proposed or in an atom's place. That cell is fixed, and has 144 sites and 66 k-points. Any of the host's atoms that are gained or lost count at the bulk's energy. The clean boundary has the same cutoffs and k-points.", "method_of_the_resistance": "Landauer transmission at zero bias between two semi-infinite perfect crystals, from plane-wave PAW DFT in our DFT code, in r²SCAN, PBEsol and LAK (the meta-GGA of Lebeda, Aschebrock and Kümmel), all on one structure. The junction's potential comes from a slab of 344 atoms, with about 15 Å or more of each crystal, k-points that span 38 Å or more, a Gaussian smearing of 0.1 eV and no search for lower electronic states. Each crystal's potential comes from a bulk run of its own. The plane waves fade out smoothly around 540 eV in r²SCAN, 510 eV in PBEsol and 570 eV in LAK. The conductance per area, G, is averaged over the electrons' energies at 300 K, with the atoms at rest, and is summed over 52 inequivalent k-points in r²SCAN, on a fixed mesh of 10×10. With G₁ and G₂ the perfect crystals' ballistic conductances, the specific resistance is 1/G − (1/G₁ + 1/G₂)/2, a formula that takes the arriving electrons' directions to be randomised. 1 fΩ m² is 10⁻¹⁵ Ω m². The junction is one boundary of the periodic cell, cut midway to the next on each side, and not relaxed again. The program's second, refined self-consistent run was left out.", "structure_found_by": "The clean boundary is the lowest that r²SCAN relaxed after a search on learned potentials. The learned potential PET-MAD relaxed one C atom in each of 152 of the boundary's holes, which gave 94 unlike sites that lie within 4 Å of its plane and beside a disturbed atom. This series takes that potential's three lowest, and others spread evenly over its ranks. This one was number 39 from the lowest, and r²SCAN relaxed it, with no annealing. The guests repeat with the cell.", "tests": "For three lone O and C atoms at such boundaries in Ru and Cu, finer meshes at the boundary changed the segregation energy by at most 0.025 eV (2.5%). A finer sum over k-points, with 15 Å of each crystal in place of 11, changed the added resistance by at most 3% of itself. Thicker grains weren't tested with a guest. Without one, grains about 1.7 times as thick changed the resistance by 7% in MoSi2, by 4% in Cu and by under 2% in seven other conductors. On 15 ordered grain boundaries in 11 conductors, 25 Å of each crystal in the slab changed the resistance by at most 0.5%. As a second code, SIESTA with TBtrans repeated 21 of our smaller general boundaries and faults in PBEsol, on the same structures and by the same formula. Of those, 9 had guests, and all were drawn at random. Our DFT code's whole resistance differed from SIESTA's by a median 0.9%, and by at most 19%.", "lab_check": "We found no usable measurement of what a known amount of an impurity adds to a boundary's resistance. On elemental metals' clean boundaries this method missed its lab check, as in earlier studies, since real polycrystals resisted up to several times as much. These energies haven't been compared with measurements.", "geometry": {"chosen": "At random, from the boundaries with unlike planes on the two sides that fit a small periodic cell, are turned by over 15° and lie over 10° from a symmetric one. It stands for a general boundary, but isn't a draw from a real film's.", "lower grain": {"plane": "(10 -6 -4 1)", "along_x": "[0 -1 1 -2]"}, "upper grain": {"plane": "(8 -6 -2 -9)", "along_x": "[-2 -5 7 0]"}, "disorientation_deg": 70, "that_smallest_equivalent_rotation's_axis_from_the_boundary's_normal_deg": 36, "largest_strain_of_either_grain_in_the_plane_percent": 0.14, "r²SCAN_lattice_constants_A": [2.704, 2.704, 4.262]}, "guests_per_nm2": 0.99, "segregation_energy_eV": {"r²SCAN": -0.85, "PBEsol": -0.77, "RPBE": -0.7}, "resistance": {"r²SCAN": {"specific_resistance_fOhm_m2": 0.814, "conductance_per_fOhm_m2": 0.6906, "perfect_crystal's_ballistic_conductance_per_fOhm_m2": {"lower grain": 1.48, "upper grain": 1.69}, "percent_of_channels_reflected": {"lower grain": 53.4, "upper grain": 59.0}, "percent_that_must_reflect_for_want_of_a_channel_at_the_same_wavevector_of_this_cell": {"lower grain": 0.0, "upper grain": 12.0}, "change_in_the_resistance_on_every_other_k_point_percent": 1.2}, "PBEsol": {"specific_resistance_fOhm_m2": 0.818, "conductance_per_fOhm_m2": 0.6876, "perfect_crystal's_ballistic_conductance_per_fOhm_m2": {"lower grain": 1.48, "upper grain": 1.68}, "percent_of_channels_reflected": {"lower grain": 53.4, "upper grain": 59.0}, "percent_that_must_reflect_for_want_of_a_channel_at_the_same_wavevector_of_this_cell": {"lower grain": 0.0, "upper grain": 13.0}, "change_in_the_resistance_on_every_other_k_point_percent": 1.0}, "LAK": {"specific_resistance_fOhm_m2": 0.82, "conductance_per_fOhm_m2": 0.6882, "perfect_crystal's_ballistic_conductance_per_fOhm_m2": {"lower grain": 1.48, "upper grain": 1.69}, "percent_of_channels_reflected": {"lower grain": 53.7, "upper grain": 59.2}, "percent_that_must_reflect_for_want_of_a_channel_at_the_same_wavevector_of_this_cell": {"lower grain": 0.0, "upper grain": 12.0}, "change_in_the_resistance_on_every_other_k_point_percent": 1.0}}, "its_range_across_methods_as_percent_of_their_mean": 0.7, "resistivity_that_one_such_boundary_across_a_line_every_10_nm_would_add_uOhm_cm": {"r²SCAN": 8.14, "PBEsol": 8.18, "LAK": 8.2}, "the_clean_boundary": {"r²SCAN_energy_J_m2": 2.21, "specific_resistance_fOhm_m2": {"r²SCAN": 0.76, "PBEsol": 0.763, "LAK": 0.765}}, "added_resistance": {"fOhm_m2": {"r²SCAN": 0.055, "PBEsol": 0.055, "LAK": 0.055}, "as_percent_of_the_clean": {"r²SCAN": 7.2, "PBEsol": 7.2, "LAK": 7.2}, "agreement": "Every method has the resistance rise.", "fOhm_m2_on_every_other_k_point": {"r²SCAN": 0.062, "PBEsol": 0.063, "LAK": 0.061}}, "the_boundary": {"about": "In r²SCAN, against the perfect crystal with as many atoms. An atom is disturbed if its dozen or so nearest neighbours lie, as a root mean square, over 0.26 Å from their places on either side. Those counts, the distances and the holes are of the host's atoms alone. A guest's neighbours reach to 1.25 times its shortest bond to another element, allowing for the atoms' sizes.", "guests": [{"height_over_the_boundary's_plane_A": -1.4, "neighbours_A": [["Ru", 1.98], ["Ru", 1.99], ["Ru", 2.06], ["Ru", 2.07], ["Ru", 2.07], ["Ru", 2.46]], "Voronoi_volume_A3": 10.0, "Bader_charge_e": -0.82}], "the_guest_in_the_bulk": {"sort": "an added atom", "neighbours_A": [["Ru", 2.0], ["Ru", 2.0], ["Ru", 2.0], ["Ru", 2.0], ["Ru", 2.0], ["Ru", 2.0]], "Voronoi_volume_A3": 8.0, "Bader_charge_e": -0.9}, "farthest_that_a_host_atom_moved_A": 0.59, "with_the_guests": {"repeat's_area_A2": 100.7, "excess_volume_A3_per_A2": 0.36, "disturbed_atoms_per_nm2": 38.7, "thickness_of_their_layer_A": 7.0, "change_in_pairs_within_3.24_A_per_nm2": {"Ru–Ru": -21.8}, "shortest_distances_A": {"Ru–Ru": {"here": 2.39, "in_the_bulk": 2.64}}, "roomiest_hole's_distance_to_its_atoms_A": {"here": 2.21, "in_the_bulk": 1.89}}, "clean": {"repeat's_area_A2": 100.7, "excess_volume_A3_per_A2": 0.29, "disturbed_atoms_per_nm2": 38.7, "thickness_of_their_layer_A": 6.9, "change_in_pairs_within_3.24_A_per_nm2": {"Ru–Ru": -16.9}, "shortest_distances_A": {"Ru–Ru": {"here": 2.39, "in_the_bulk": 2.64}}, "roomiest_hole's_distance_to_its_atoms_A": {"here": 2.11, "in_the_bulk": 1.89}}}, "structure": {"repeat_in_the_plane_A": [[9.7382, 0.0, 0.0], [4.1066, 10.3436, 0.0]], "lower_crystal": {"fills_the_heights_below_A": -0.134, "vectors_A": [[-9.7382, 0.0, 0.0], [-4.1066, -10.3436, 0.0], [-3.7427, -2.0334, 0.2681]], "atoms_A": [["Ru", 5.054, 1.687, -1.586], ["Ru", 3.558, 0.169, -0.022]]}, "atoms_between_A": [["Ru", 3.56, 0.168, -0.033], ["Ru", 10.285, 10.176, 0.033], ["Ru", 3.909, 8.493, 0.287], ["Ru", 6.541, 8.142, 0.316], ["Ru", 9.913, 6.447, 0.529], ["Ru", 2.798, 6.115, 0.563], ["Ru", 6.18, 4.409, 0.783], ["Ru", 8.8, 4.067, 0.797], ["Ru", 2.447, 2.377, 1.027], ["Ru", 5.066, 2.038, 1.083], ["Ru", 8.415, 0.352, 1.352], ["Ru", 1.316, 0.016, 1.356], ["Ru", 8.786, 8.663, 1.605], ["Ru", 11.403, 8.318, 1.673], ["Ru", 5.033, 6.617, 1.863], ["Ru", 7.65, 6.287, 1.908], ["Ru", 11.065, 4.591, 2.096], ["Ru", 3.939, 4.243, 2.142], ["Ru", 9.949, 2.205, 2.386], ["Ru", 7.308, 2.542, 2.413], ["Ru", 3.577, 0.512, 2.665], ["Ru", 6.159, 0.186, 2.718], ["Ru", 3.918, 8.836, 2.912], ["Ru", 6.507, 8.5, 2.97], ["Ru", 9.927, 6.797, 3.212], ["Ru", 2.805, 6.492, 3.258], ["Ru", 8.798, 4.427, 3.426], ["Ru", 6.164, 4.754, 3.487], ["Ru", 2.472, 2.711, 3.714], ["Ru", 5.058, 2.374, 3.747], ["Ru", 1.319, 0.359, 4.003], ["Ru", 8.374, 0.668, 4.013], ["Ru", 8.841, 8.99, 4.242], ["Ru", 11.401, 8.657, 4.38], ["Ru", 7.62, 6.63, 4.517], ["Ru", 5.009, 7.035, 4.597], ["Ru", 11.018, 4.956, 4.765], ["Ru", 3.921, 4.631, 4.774], ["Ru", 9.946, 2.646, 4.914], ["Ru", 7.258, 2.896, 5.08], ["Ru", 3.634, 0.813, 5.38], ["C", 9.734, 0.695, 5.559], ["Ru", 6.225, 0.466, 5.59], ["Ru", 9.749, 7.139, 5.917], ["Ru", 8.743, 4.788, 5.969], ["Ru", 12.311, 6.807, 5.98], ["Ru", 7.134, 8.641, 6.108], ["Ru", 6.139, 5.258, 6.26], ["Ru", 5.006, 2.839, 6.287], ["Ru", 2.343, 2.88, 6.508], ["Ru", 1.545, 0.232, 6.711], ["Ru", 4.616, 8.195, 6.725], ["Ru", 12.692, 10.214, 6.944], ["Ru", 3.654, 4.96, 7.202], ["Ru", 9.481, 2.37, 7.337], ["Ru", 10.764, 4.937, 7.464], ["Ru", 11.095, 8.534, 7.509], ["Ru", 6.938, 1.918, 7.732], ["Ru", 7.737, 6.851, 7.889], ["Ru", 4.185, 1.517, 8.173], ["Ru", 8.782, 9.296, 8.175], ["Ru", 7.972, 4.3, 8.189], ["Ru", 5.147, 6.535, 8.54], ["Ru", 5.472, 3.914, 8.622], ["Ru", 6.188, 8.919, 8.705], ["Ru", 1.619, 1.324, 8.877], ["Ru", 12.15, 6.295, 9.06], ["Ru", 2.745, 3.601, 9.112], ["Ru", 3.547, 8.615, 9.245], ["Ru", 8.78, 0.907, 9.336], ["Ru", 9.524, 5.868, 9.596], ["Ru", 9.925, 3.264, 9.688], ["Ru", 6.153, 0.496, 9.783], ["Ru", 10.654, 8.267, 9.926], ["Ru", 6.899, 5.499, 10.16], ["Ru", 7.28, 2.83, 10.227], ["Ru", 8.026, 7.875, 10.348], ["Ru", 3.547, 0.1, 10.354], ["Ru", 4.286, 5.14, 10.636], ["Ru", 4.659, 2.479, 10.703], ["Ru", 5.026, 10.12, 10.888], ["Ru", 5.404, 7.531, 10.944], ["Ru", 11.428, 4.789, 11.204], ["Ru", 2.06, 2.131, 11.299], ["Ru", 12.147, 9.751, 11.447], ["Ru", 12.541, 7.159, 11.494], ["Ru", 8.798, 4.398, 11.735], ["Ru", 9.173, 1.775, 11.81], ["Ru", 9.501, 9.379, 11.993], ["Ru", 9.902, 6.777, 12.038], ["Ru", 6.161, 4.023, 12.279], ["Ru", 6.53, 1.384, 12.302], ["Ru", 6.905, 9.022, 12.511], ["Ru", 7.288, 6.41, 12.573], ["Ru", 3.55, 3.658, 12.803], ["Ru", 3.921, 1.042, 12.85], ["Ru", 4.282, 8.652, 13.068], ["Ru", 4.666, 6.039, 13.102], ["Ru", 10.658, 3.301, 13.346], ["Ru", 1.295, 0.675, 13.385], ["Ru", 11.404, 8.287, 13.597], ["Ru", 11.782, 5.672, 13.644], ["Ru", 8.03, 2.919, 13.873], ["Ru", 8.412, 0.301, 13.92], ["Ru", 8.781, 7.913, 14.138], ["Ru", 9.157, 5.304, 14.185], ["Ru", 5.416, 2.55, 14.411], ["Ru", 9.901, 10.274, 14.454], ["Ru", 6.157, 7.548, 14.672], ["Ru", 6.536, 4.933, 14.717], ["Ru", 2.797, 2.187, 14.946], ["Ru", 7.277, 9.906, 14.986], ["Ru", 3.54, 7.174, 15.207], ["Ru", 3.917, 4.562, 15.253], ["Ru", 9.911, 1.816, 15.481], ["Ru", 4.656, 9.549, 15.528], ["Ru", 10.654, 6.811, 15.745], ["Ru", 11.033, 4.196, 15.79], ["Ru", 7.29, 1.451, 16.021], ["Ru", 11.774, 9.176, 16.061]], "upper_crystal": {"fills_the_heights_above_A": 16.171, "vectors_A": [[-9.7382, 0.0, 0.0], [-4.1066, -10.3436, 0.0], [0.7426, 4.988, 0.2679]], "atoms_A": [["Ru", 8.032, 6.439, 16.282], ["Ru", 8.41, 3.823, 16.327]]}}, "run_times": ["relaxations of the guest in the boundary's holes, on the learned potential PET-MAD (238 atoms): 542 s on 32 vCPUs (AMD EPYC).", "r²SCAN relaxation of the boundary with its guest, in our DFT code (238 atoms): 43 s on one H100.", "r²SCAN single points of the grains' perfect crystals, in our DFT code, 2 runs (2 atoms): 10 to 12 s each on one H200.", "r²SCAN relaxation of the clean boundary, in our DFT code (236 atoms): 16 s on one H200.", "relaxations of the guest in the perfect crystal's holes, on the learned potential PET-MAD (145 atoms): 63 s on 16 vCPUs (Intel Xeon).", "r²SCAN relaxation of the guest in the perfect crystal, in our DFT code, 3 runs (144 to 145 atoms): 190 to 307 s each on 16 vCPUs (AMD EPYC).", "r²SCAN single point of the perfect supercell, in our DFT code (144 atoms): 56 s on 16 vCPUs (AMD EPYC).", "r²SCAN single point of the guest in the perfect crystal, in our DFT code (145 atoms): 96 s on one H200.", "r²SCAN single point of the perfect supercell, in our DFT code (144 atoms): 72 s on one H200.", "PBEsol relaxation of the bulk, in our DFT code (2 atoms): 8 s on 16 vCPUs (AMD EPYC).", "PBEsol single point of the guest in the perfect crystal, in our DFT code (145 atoms): 54 s on one H200.", "PBEsol single point of the perfect supercell, in our DFT code (144 atoms): 40 s on one H200.", "RPBE relaxation of the bulk, in our DFT code (2 atoms): 9 s on 16 vCPUs (AMD EPYC).", "RPBE single point of the guest in the perfect crystal, in our DFT code (145 atoms): 67 s on one H200.", "RPBE single point of the perfect supercell, in our DFT code (144 atoms): 44 s on one H200.", "r²SCAN single point of the bicrystal with its guests, in our DFT code (238 atoms): 101 s on one H200.", "PBEsol single point of the bicrystal with its guests, in our DFT code (238 atoms): 47 s on one H200.", "PBEsol single points of the grains' perfect crystals, in our DFT code (2 atoms): 13 s on one H200.", "RPBE single point of the bicrystal with its guests, in our DFT code (238 atoms): 54 s on one H100.", "RPBE single points of the grains' perfect crystals, in our DFT code (2 atoms): 9 s on one H200.", "r²SCAN single point of the bicrystal, in our DFT code (236 atoms): 90 s on one H200.", "PBEsol single point of the bicrystal, in our DFT code (236 atoms): 50 s on one H200.", "RPBE single point of the bicrystal, in our DFT code (236 atoms): 46 s on one H200.", "r²SCAN transmission in our DFT code, 2 runs (343 to 344 atoms): 297 to 314 s each on one H200.", "PBEsol transmission in our DFT code, 2 runs (343 to 344 atoms): 279 to 288 s each on one H200.", "LAK transmission in our DFT code, 2 runs (343 to 344 atoms): 324 to 333 s each on one H200.", "r²SCAN relaxation of the boundary with its guests taken out again, in our DFT code (236 atoms): 23 s on one H200."]}